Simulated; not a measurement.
{"formula": "Ra2PbTeO6", "space_group": "Fm-3m", "property": "refractive index and optical absorption", "method": {"name": "r²SCAN by independent particles, moved to HSE06's gap, without excitons, local fields, phonons or spin–orbit coupling", "program": "dft", "known_error": "In our tests on 54 crystals with direct gaps over 1.2 eV, it missed the refractive index measured below the gap by 3% on average, while Abbe numbers were about a quarter too high, and absorption near the edge was often only half the measured."}, "notes": ["The onsets share the error of HSE06's gap. In our tests on 56 compounds of Tl, Pb or Bi, HSE06 without spin–orbit coupling missed the measured gap by 0.5 eV on average, and was usually too wide.", "Coordinates of k are in the reciprocal axes of the conventional cell.", "The remaining notes are on the crystal's structure and ground state.", "Nearly all the compounds of Ra from which the hull is built are copies of like elements' compounds, so a missing competing phase is likelier than usual.", "The gap in r²SCAN is typically 20 to 30% too narrow, by our tests.", "With spin–orbit coupling a gap in r²SCAN is usually too narrow, so it needn't be nearer the real one than the gap without."], "caution": "Some of these results are doubtful; see the notes after them.", "structure": {"cell": {"a": 8.754}, "sites": [["Ra", "8c", 0.25, 0.25, 0.25], ["Pb", "4a", 0, 0, 0], ["Te", "4b", 0.5, 0.5, 0.5], ["O", "24e", 0.278, 0, 0]], "relaxed_in": "r²SCAN", "starting_structure": "a guess, made by putting other elements into another crystal's structure, with its cell estimated from like compounds, by learned potentials and a fit to DFT's volumes"}, "values": {"refractive_index_at_long_wavelengths": 2.12, "electronic_permittivity": 4.5, "refractive_index_at_589_nm": 2.2, "abbe_number": 19, "onset_of_direct_absorption_at_1_per_μm_eV": 4.02, "onset_above_band_gap_eV": 1.26, "onset_of_direct_absorption_at_10_per_μm_eV": 4.02, "direct_absorption_at_589_nm_per_μm": 0, "efficiency_of_an_ideal_solar_cell_0.5_μm_thick_by_direct_absorption_percent": 0.0}, "ground_state": {"method": "r²SCAN", "program": "dft", "energy_above_hull_meV_per_atom": 0, "magnetic_order": "none"}, "notes_on_the_results": {"notes": ["Every transition is moved up by 0.63 eV, which makes the least direct gap 4.02 eV, as in HSE06. The band gap in HSE06 is 2.76 eV, and without phonons nothing is absorbed between the two.", "The transition across r²SCAN's least direct gap, at a point near k = (0.65, 0.53, 0.32), is allowed: its Kane energy 2|p|²/m is 2.64 eV, as a mean over polarisations.", "Up to 11 eV, the mean ε₂, smoothed by 0.1 eV, has peaks of 5.3 at 4.2 eV, 4.1 at 6.0 eV, 4.3 at 8.0 eV and 5.2 at 9.5 eV.", "Sunlight (AM1.5G) offers 3.5 mA/cm² above the band gap of 2.76 eV, of which a film 500 nm thick on a mirror, with no reflection at its front, absorbs 0.0 by direct transitions. With only the radiative loss of a perfect absorber with that gap, a film's efficiency would be 0.0%. With so indirect a gap a real film also absorbs with a phonon's help, as silicon does, and could be far more efficient.", "Spin–orbit coupling, which is left out, narrows the least direct gap by 0.17 eV, and may move the onsets by as much."]}, "run_times": {"this_property": ["HSE06 single point with band energies (10 atoms, 4×4×4 k-mesh, bands at 1 k-point): 34 s on 16 vCPUs (Intel Xeon).", "r²SCAN single point with independent-particle optics, 2 runs (10 atoms, 5×5×5 k-mesh): 7 s (1 k-point for the optics, 28 empty bands) and 84 s (45 empty bands, k·p interpolation between the k-points) on 4 vCPUs (AMD EPYC).", "Together these used 15 vCPU-minutes."]}}